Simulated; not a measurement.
{"formula": "AgOsOCl4", "space_group": "P-1", "property": "band gap", "method": {"name": "HSE06, without phonons or spin–orbit coupling", "program": "dft", "known_error": "In our tests HSE06 left no gap in two magnets that are measured to have one of about 1 eV or more."}, "notes": ["The calculation keeps the crystal's symmetry, so it could miss a gap that needs orbitals or charges to order, or atoms to pair.", "Spin–orbit coupling, which is left out, can open a gap in a partly filled 4d or 5d shell.", "An atomic sphere holds only a third to three quarters of a 4d or 5d ion's spin.", "The remaining notes are on the crystal's structure and ground state.", "Without a U, r²SCAN+rVV10 can turn an insulating oxide or halide with moments into a metal.", "r²SCAN+rVV10 can give a metal moments that are too large, or that the real one lacks, and can choose the wrong order."], "caution": "The crystal's structure or ground state is in some doubt; see the notes after the results.", "structure": {"cell": {"a": 6.696, "b": 7.177, "c": 7.275, "alpha": 70.16, "beta": 82.73, "gamma": 68.55}, "sites": [["Ag", "2i", 0.4358, 0.1853, 0.1957], ["Os", "1a", 0, 0, 0], ["Os", "1b", 0, 0, 0.5], ["O", "2i", 0.0015, 0.9959, 0.2504], ["Cl", "2i", 0.0757, 0.3125, 0.3771], ["Cl", "2i", 0.2467, 0.1814, 0.9061], ["Cl", "2i", 0.2921, 0.6796, 0.0664], ["Cl", "2i", 0.3723, 0.8064, 0.5192]], "relaxed_in": "r²SCAN+rVV10", "starting_structure": "a guess, made by putting other elements into another crystal's structure, and relaxing or resizing it with learned potentials"}, "values": {"band_gap_eV": 0.0, "sizes_of_the_largest_moments_within_atomic_spheres_μB": {"Os": 0.23, "Ag": 0.1}}, "ground_state": {"method": "r²SCAN+rVV10", "program": "dft", "energy_above_hull_meV_per_atom": 0, "band_gap_eV": 0.0, "band_gap_with_spin_orbit_eV": 0.0, "magnetic_order": "ferromagnetic", "kind_of_order_is_decided_in_this_method": false}, "notes_on_the_results": {"notes": ["Neither spin has a gap at the Fermi level in HSE06.", "The remaining notes are on the crystal's structure and ground state.", "The crystal's relaxation began in space group Cm with 7 atoms in the primitive cell, and didn't keep that symmetry.", "The magnetic order is undecided, since the runs disagree on how the lowest states rank."]}, "run_times": {"this_property": ["HSE06 single point with band energies, 2 runs (14 atoms, 60 k-points, bands at 12 k-points, spin-polarised): 92 s to 2.3 min each on 32 vCPUs (Intel Xeon).", "PBEsol+U single point, 3 runs (14 atoms, 8 k-points, spin-polarised): 12 s each on 4 vCPUs (Intel Xeon), summing to 36 s.", "PBEsol+U search for the lowest filling of the orbitals (14 atoms, 8 k-points, spin-polarised, light settings): 2.6 min on 4 vCPUs (Intel Xeon).", "PBEsol+U single point (14 atoms, 8 k-points, spin-polarised): 24 s on 4 vCPUs (Intel Xeon).", "Together these used 2.3 vCPU-hours."]}}